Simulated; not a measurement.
{"formula": "Sc3S4", "space_group": "C2/m", "property": "phonon-limited electrical resistivity", "method": {"name": "Harmonic phonons and their coupling to the electrons by linear response in r²SCAN, without spin–orbit coupling, and then the Boltzmann equation, whose result our own script scales to the converged plasma energy", "program": "dft", "known_error": "In our tests it gave 0.35 to 1.6 times the measured resistivities of 37 compounds, and typically 0.85 times."}, "notes": ["The mesh of phonons stands for a supercell 11 Å wide. The electrons' smearing of 0.4 eV, with which the phonons were calculated, can hide a weak charge-density wave. For the sums over the Fermi surface, the phonons and their coupling were interpolated onto a much denser mesh.", "The resistivity that is given without an axis is the inverse of the conductivity's mean over directions, the mean free path is a mean too, and the plasma energy a root mean square.", "In our tests on 20 superconductors, λ in r²SCAN was typically 1.5 times the value inferred from experiment."], "caution": "Some of these results are doubtful; see the notes after them.", "structure": {"cell": {"a": 12.216, "b": 3.68, "c": 6.402, "beta": 101.36}, "sites": [["Sc", "2a", 0, 0, 0], ["Sc", "4i", 0.245, 0, 0.742], ["S", "4i", 0.1302, 0, 0.3652], ["S", "4i", 0.3754, 0, 0.1214]], "relaxed_in": "r²SCAN", "starting_structure": "a guess, made by putting other elements into another crystal's structure, and relaxing or resizing it with learned potentials"}, "values": {"resistivity_300K_microohm_cm": 33, "principal_resistivity_300K_microohm_cm": [27, 32, 42], "directions_of_principal_resistivity": ["along b", "at 37° to c", "at 25° to a"], "resistivity_rise_300K_percent_per_K": 0.39, "resistivity_77K_microohm_cm": 3.3, "resistivity_of_8nm_wire_along_best_of_three_axes_300K_microohm_cm": 47, "current_weighted_mean_free_path_300K_nm": 8.2, "drude_lifetime_300K_fs": 14, "electronic_thermal_conductivity_by_wiedemann_franz_300K_W_per_m_K": 22, "plasma_energy_eV": 3.2, "principal_plasma_energy_eV": [2.7, 3.1, 3.8], "directions_of_principal_plasma_energy": ["at 27° to a", "at 38° to c", "along b"], "root_mean_square_fermi_speed_1e6_m_per_s": 0.51, "states_of_both_spins_at_fermi_level_per_eV_per_atom": 0.31, "electron_phonon_coupling_lambda": 0.27, "transport_electron_phonon_coupling": 0.32, "phonon_energy_below_which_half_of_the_transport_coupling_lies_meV": 23, "phonon_energy_below_which_half_of_the_resistivity_at_77K_lies_meV": 20}, "ground_state": {"method": "r²SCAN", "program": "dft", "energy_above_hull_meV_per_atom": 0, "magnetic_order": "none"}, "notes_on_the_results": {"notes": ["In μΩ cm, the resistivity is 1207 times the transport coupling, λ_tr, over the square of the plasma energy in eV, times 0.91 for how fully 300 K excites the phonons, and times 0.95 for the rest: the current favours the states that scatter least, and the bands change within kT of the Fermi level. The rise with temperature and the value at 77 K are by Ziman's formula, which at 77 K lay 10 to 80% above the full Boltzmann equation in our tests.", "The wire is a square one along b, the best of three directions at right angles, whose walls scatter every electron diffusely. Wires in other directions may differ: in our two tests on cubic metals, they gave up to 7% more in NiAl, and about twice as much in ReO₃.", "The mean free path isn't scaled to the converged plasma energy, and its convergence with the mesh for the Fermi surface wasn't checked. With an eighth of the points on the mesh for the Fermi surface, the resistivity comes out 2% lower, and the wire's differs by 1%. The full mesh's density of states is within 3% of the converged one. The phonons' own mesh wasn't refined. The phonons were calculated directly at none of the wavevectors that would double the primitive cell, so an instability there could be missed."]}, "run_times": {"this_property": ["r²SCAN single point (7 atoms, 72 k-points): 7 s on 4 vCPUs (Intel Xeon).", "r²SCAN single point (7 atoms, 640 k-points): 7 s on 16 vCPUs (Intel Xeon).", "r²SCAN relaxation (7 atoms, 270 k-points, 3 steps): 5 s on 16 vCPUs (AMD EPYC).", "r²SCAN DFPT electron–phonon coupling with its ground state, Boltzmann resistivity and Eliashberg equations (7 atoms, 243 k-points, 9-point q-mesh, 4,608-point fine k- and q-mesh): 61 min on 60 vCPUs (Intel Xeon).", "Together these used 61 vCPU-hours."]}}